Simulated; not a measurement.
{"formula": "C4H6N2O", "space_group": "C2/c", "property": "relaxed structure and formation energy", "method": {"name": "r²SCAN+rVV10", "program": "dft", "known_error": "On molecular and organic crystals with hydrogen in our tests, none with a Hubbard U, it put 14 formation energies 0.1 eV per atom below their measured enthalpies, and made volumes 5% too small, on average. Its competing phases and elements may have used any of our builds. Put on one zero, their energies agreed within 0.13 meV per atom in nine of ten, but about one magnetic run in fifty ended in another state."}, "notes": ["The hull is built from a list of measured and predicted phases of these elements, in the same method. Most of those were relaxed by a learned potential and then loosely by DFT, which in a few left the potential's cell as it was.", "The formation energy leaves out zero-point energy, which matters with so much hydrogen, and in our tests those of compounds rich in N–H bonds lay 0.06 to 0.19 eV per atom below their measured enthalpies.", "The cohesive energy is relative to free atoms, and not to free molecules.", "An organic compound can lie far above the hull and still keep, since its bonds change only over high barriers.", "The groups are judged by their atoms' distances, and leave out bonds to metals.", "A label such as C1 counts that element's sites, in the structure's order.", "The formation energy is relative to graphite, H₂ molecules, O₂ molecules and N₂ molecules.", "In a crystal of molecules, the gap in r²SCAN+rVV10 was typically 35 to 45% narrower than by G₀W₀ in our tests."], "structure": {"cell": {"a": 13.871, "b": 6.988, "c": 11.411, "beta": 125.31}, "sites": [["C", "8f", 0.059, 0.2276, 0.4283], ["C", "8f", 0.1094, 0.2962, 0.5763], ["C", "8f", 0.1349, 0.3145, 0.781], ["C", "8f", 0.2092, 0.4039, 0.6642], ["H", "8f", 0.0377, 0.2294, 0.1365], ["H", "8f", 0.035, 0.0576, 0.8968], ["H", "8f", 0.0875, 0.3222, 0.3774], ["H", "8f", 0.1247, 0.3006, 0.8674], ["H", "8f", 0.2086, 0.0237, 0.1122], ["H", "8f", 0.2292, 0.0327, 0.3533], ["O", "8f", 0.1, 0.0381, 0.4309], ["N", "8f", 0.0641, 0.2397, 0.6512], ["N", "8f", 0.2234, 0.4143, 0.7933]], "relaxed_in": "r²SCAN+rVV10", "before_relaxation": {"source": "a measured one from the Crystallography Open Database", "space_group": "C2/c", "cell": {"a": 13.918, "b": 7.198, "c": 11.651, "beta": 125.25}, "sites": [["C", "8f", 0.0629, 0.223, 0.4323], ["C", "8f", 0.1115, 0.2912, 0.5771], ["C", "8f", 0.1341, 0.3097, 0.7759], ["C", "8f", 0.2082, 0.4001, 0.6625], ["H", "8f", 0.0241, 0.2245, 0.1246], ["H", "8f", 0.0472, 0.0374, 0.907], ["H", "8f", 0.0882, 0.3067, 0.387], ["H", "8f", 0.1234, 0.2945, 0.8488], ["H", "8f", 0.2243, 0.0269, 0.1368], ["H", "8f", 0.2433, 0.0433, 0.3605], ["O", "8f", 0.1032, 0.0375, 0.4371], ["N", "8f", 0.0653, 0.2336, 0.6495], ["N", "8f", 0.2209, 0.4111, 0.7883]]}}, "values": {"formation_energy_eV_per_atom": -0.228, "energy_above_hull_meV_per_atom": 193, "cohesive_energy_eV_per_atom": 4.64, "band_gap_eV": 4.83, "gap_is_direct": true, "least_direct_gap_eV": 4.83, "density_g_per_cm3": 1.44, "volume_Å3_per_atom": 8.68, "magnetic_order": "none", "covalent_groups_of_non_metals_per_formula_unit": {"C4H6N2O": 1}, "dimensions_of_bonding": 0, "is_polar": false, "nearest_neighbours_Å": {"H–O": 1.0, "H–N": 1.03, "C–H": 1.08, "C–N": 1.32, "C–C": 1.37}, "neighbours": {"C1": "2 H at 1.09 and 1.10 Å (108° apart), 1 O at 1.43 Å and 1 C at 1.49 Å (O–C–C 111°)", "C2": "2 C at 1.37 and 1.49 Å and 1 N at 1.38 Å", "C3": "1 H at 1.08 Å and 2 N at 1.32 and 1.35 Å (N–C–N 111°)", "C4": "1 H at 1.08 Å, 1 N at 1.37 Å and 1 C at 1.37 Å (N–C–C 106°)", "H1, H3, H4 and H6": "1 C at 1.08 to 1.10 Å", "H2": "1 O at 1.00 Å, facing 1 N at 1.71 Å (O–H···N 174°)", "H5": "1 N at 1.03 Å, facing 1 O at 1.77 Å (N–H···O 166°)", "O": "1 H at 1.00 Å and 1 C at 1.43 Å", "N1": "2 C at 1.32 and 1.38 Å (106° apart)", "N2": "1 H at 1.03 Å and 2 C at 1.35 and 1.37 Å (C–N–C 108°)"}, "lowest_mixture_of_other_formulas": [{"formula": "NH4CH2O2N", "space_group": "Ibam", "share_of_atoms": 0.423, "formation_energy_eV_per_atom": -0.731, "structure_is_from": "the Materials Project"}, {"formula": "NH3", "space_group": "P2_13", "share_of_atoms": 0.308, "formation_energy_eV_per_atom": -0.365, "structure_is_from": "the Materials Project"}, {"formula": "C", "share_of_atoms": 0.269}], "energy_above_that_mixture_meV_per_atom": 193}, "measured": ["The calculation began from the structure of COD 2238151 (doi:10.1107/S160053681301636X).", "Measured: volume 9.17 Å³/atom (100 K, diffraction)."], "notes_on_the_results": {"notes": ["DFT reaches this structure both by itself and after a learned potential has taken the relaxation's first steps. No distortion of lower symmetry was looked for, except any that an order of spins or orbitals brings, so the crystal may be unstable against one.", "Its volume ends 5% smaller than in the measured structure from which it began. The calculation leaves out thermal and zero-point expansion.", "The strongest bonds, judged by their lengths, form separate C₄H₆ON₂ groups, and the shortest contact between those is H–N at 1.71 Å. Between atoms other than H it is O–N at 2.71 Å.", "Another structure of this formula, a measured one (COD 2203214) in space group Fdd2, made of separate C₄H₆ON₂ molecules whose atoms are bonded differently, lies 5 meV per atom above the crystal, which counts as a tie, and its volume is about 2% larger.", "No moments survive from a start with parallel spins.", "The band gap is direct, at Γ."]}, "run_times": {"relaxation_and_ground_state": ["The learned potential PET-MAD, first guess at the structure, which DFT may not use (52 atoms): 35 s on 4 vCPUs (Intel Xeon).", "r²SCAN+rVV10 single point, 2 runs (52 atoms, spin-polarised): 10 s (24 k-points) and 16 s (18 k-points) on 16 vCPUs (Intel Xeon).", "r²SCAN+rVV10 relaxation, 5 runs (52 atoms): from 6 s (24 k-points, 2 steps) to 22 s (12 k-points, 11 steps) on 16 vCPUs, summing to 74 s.", "r²SCAN+rVV10 single point with band energies, 2 runs (52 atoms, 24 k-points): 14 s (bands at 5 k-points) and 20 s (bands at 63 k-points) on 16 vCPUs (Intel Xeon).", "Together these used 38 vCPU-minutes."]}}